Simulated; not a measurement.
{"formula": "Rb2IBr8", "space_group": "P-1", "property": "magnetic ground state among collinear orders", "method": {"name": "r²SCAN+rVV10", "program": "dft", "known_error": "On insulators without a U in our tests, it told rightly whether a magnet has a net moment or is an antiferromagnet in 124 of 135, missed measured ordered moments by 0.4 μB on average, and gave an order to 9 of 22 that really have none. Its competing phases and elements may have used any of our builds. Put on one zero, their energies agreed within 0.13 meV per atom in nine of ten, but about one magnetic run in fifty ended in another state."}, "notes": ["The moments are spins alone, and a site's is that within a sphere whose radius is about 0.4 of its atom's shortest bond.", "A label such as Br1 counts that element's sites, in the structure's order.", "The values with spin–orbit coupling rest on a further run, with no atom moved and the spins started along c. All the others leave it out."], "caution": "Some of these results are doubtful; see the notes after them.", "structure": {"cell": {"a": 6.1, "b": 8.2, "c": 7.892, "alpha": 86.03, "beta": 84.63, "gamma": 92.72}, "sites": [["Rb", "2i", 0.2229, 0.3941, 0.733], ["I", "1a", 0, 0, 0], ["Br", "2i", 0.2443, 0.7415, -0.0284], ["Br", "2i", 0.2665, 0.0732, 0.357], ["Br", "2i", 0.2621, 0.3821, 0.2828], ["Br", "2i", 0.2731, 0.7679, 0.4276]], "relaxed_in": "r²SCAN+rVV10", "starting_structure": "a calculated one from the Alexandria database"}, "values": {"magnetic_order": "antiferromagnetic", "kind_of_order_is_decided_in_this_method": true, "net_moment_μB_per_formula_unit": 0.0, "site_moments_μB": {"I": [0.2, -0.2], "Br1": [0.07, -0.07], "Br2": [0.11, -0.11], "Br4": [0.04, -0.04]}, "with_spin_orbit": {"sizes_of_spin_moments_μB": {"I": 0.18}}, "without_it_on_the_same_k_points": {"sizes_of_spin_moments_μB": {"I": 0.2}}, "list_of_orders": [{"order": "the ground state's order (spins opposed in all of the I–I pairs at 6.07 Å, all at 7.97 Å and all at 8.20 Å)", "energy_meV_per_magnetic_atom": -2.5}, {"order": "spins opposed in all of the I–I pairs at 6.07 Å, all at 7.97 Å and none at 8.20 Å", "energy_meV_per_magnetic_atom": -2.1}, {"order": "spins opposed in none of the I–I pairs at 6.07 Å, all at 7.97 Å and all at 8.20 Å", "energy_meV_per_magnetic_atom": -1.6}, {"order": "spins opposed in none of the I–I pairs at 6.07 Å, all at 7.97 Å and none at 8.20 Å", "energy_meV_per_magnetic_atom": -1.4}, {"order": "parallel spins", "energy_meV_per_magnetic_atom": 0}]}, "ground_state": {"method": "r²SCAN+rVV10", "program": "dft", "energy_above_hull_meV_per_atom": 78}, "notes_on_the_results": {"notes": ["By their coarse meshes of k-points, the list's energies can be several meV off.", "The crystal's relaxation moved far from the starting structure.", "Spins are parallel out to 3.46 Å, and opposed in all of the Br2–Br2 pairs at 3.87 Å and in none at 3.97 Å. The spins form alternating (1 1 −1) layers, 3.9 Å apart. With its spins parallel, the net moment is 1.00 μB per formula unit, which counts the spin outside the spheres too.", "This is the lowest state found from 13 collinear starts. The list's distances and energies, per magnetic atom, are from rougher runs with fewer k-points, on the structure relaxed from parallel spins. With the two compared states relaxed and with the full k-points, this state lies 2.6 meV per magnetic atom below parallel spins. The list leaves out further states, from −0.7 up. The atoms that count as magnetic here are all of the I and 1/4 of the Br.", "In r²SCAN+rVV10, a gap as narrow as this crystal's is often half the real one, or less."]}}